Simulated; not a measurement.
{"formula": "PbY2I2", "space_group": "P-3m1", "property": "band gap", "method": {"name": "HSE06, without phonons or spin–orbit coupling, but for the values that name the coupling", "program": "dft", "known_error": "In our tests on ten halides of Tl or Pb, HSE06 without spin–orbit coupling missed the measured gap by 0.3 eV on average, either way."}, "notes": ["The change that spin–orbit coupling makes to the gap is from HSE06 made self-consistent with it.", "In our tests on five halides of Tl or Pb, HSE06's gap with the coupling was 0.4 to 1.0 eV narrower than the measured one."], "caution": "Some of these results are doubtful; see the notes after them.", "values": {"band_gap_eV": 0.32, "gap_type": "indirect", "valence_top_at": "Γ", "conduction_bottom_at": "M", "least_direct_gap_eV": 0.92, "least_direct_gap_at": "M", "band_gap_with_spin_orbit_eV": 0.0}, "structure": {"cell": {"a": 4.39, "c": 10.664}, "sites": [["Pb", "1a", 0, 0, 0], ["Y", "2d", "1/3", "2/3", 0.1589], ["I", "2d", "1/3", "2/3", 0.6613]], "relaxed_in": "r²SCAN+rVV10", "starting_structure": "a calculated one from the Alexandria database"}, "ground_state": {"method": "r²SCAN+rVV10", "program": "dft", "energy_above_hull_meV_per_atom": 0, "band_gap_eV": 0.17, "band_gap_with_spin_orbit_eV": 0.0, "magnetic_order": "none"}, "notes_on_the_results": {"notes": ["With the coupling, any gap is under 0.05 eV.", "The remaining notes are on the crystal's structure and ground state.", "Spin–orbit coupling takes the ground state's density of states at the Fermi level from 0.00 to 0.09 per eV per atom."]}, "run_times": {"this_property": ["HSE06 single point (5 atoms, 72 k-points): 20 s on 16 vCPUs (Intel Xeon).", "HSE06 single point with band energies (5 atoms, 72 k-points, bands at 5 k-points): 23 s on 16 vCPUs (Intel Xeon).", "HSE06+SOC single point (5 atoms, 72 k-points): 85 s on 16 vCPUs (Intel Xeon).", "Together these used 34 vCPU-minutes."]}}